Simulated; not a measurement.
{"formula": "TaNbS4", "space_group": "P-6m2", "property": "orbital make-up of the electronic states", "method": {"name": "r²SCAN+rVV10, with Löwdin's projections of the states", "program": "our DFT code", "known_error": "In our tests on 61 crystals, our DFT code and VASP agreed within 0.05 eV on a centre and 1 point on a share nine times in ten, but another choice of orbitals often changes a share by 10 to 60% of itself, and typically moves a centre by 0.1 eV, or by 0.3 for an early metal's d and 0.7 for a metal's p."}, "notes": ["Our DFT code projects the states on free atoms' orbitals, made orthogonal by Löwdin's method, and our own script averages over energy, so counts and shares are approximate.", "A shell's centre is the mean energy of the middle 80% of its filled states, over all its element's atoms, and its marks are the means around their 10% and 90% points. Its count includes its share of the bonds, so a formally empty shell has one too.", "Energies are from the Fermi level, and states are counted down to −17 eV. A shell may have gaps between its marks, so its centre is a mean and needn't be a level. Weight in a distant band can pull a mark far out, and the centre too.", "Densities of states are of both spins, and are converged to about 5%, except beside narrow peaks and in dips. Those at the Fermi level are averaged over about 0.1 eV, so beside a steep edge they take in its tail.", "The rest of the states lies in shells that aren't named, such as most elements' outer s, or in no orbital, as between the atoms. Most metals' empty p shells aren't projected on, so their neighbours' counts and shares take in part of that weight.", "These states are calculated without spin–orbit coupling, which would split Ta 5d.", "The remaining notes are on the crystal's structure and ground state.", "r²SCAN+rVV10 can give a metal moments that are too large, or that the real one lacks, and can choose the wrong order."], "caution": "The crystal's structure or ground state is in some doubt; see the notes after the results.", "structure": {"cell": {"a": 3.335, "c": 12.322}, "sites": [["Ta", "1a", 0, 0, 0], ["Nb", "1d", "1/3", "2/3", 0.5], ["S", "2g", 0, 0, 0.3733], ["S", "2h", "1/3", "2/3", 0.126]], "relaxed_in": "r²SCAN+rVV10", "starting_structure": "a calculated one from the Open Quantum Materials Database"}, "values": {"filled_shells": {"Ta 5d": {"electrons_per_atom": 3.8, "centre_eV": null, "lower_mark_eV": null, "upper_mark_eV": -0.5}, "Nb 4d": {"electrons_per_atom": 4.0, "centre_eV": null, "lower_mark_eV": null, "upper_mark_eV": -0.7}, "S 3p": {"electrons_per_atom": 4.4, "centre_eV": -3.25, "lower_mark_eV": -5.3, "upper_mark_eV": -1.4}}, "states_at_the_fermi_level_per_eV_per_atom": 0.42, "mean_states_per_eV_per_atom_in_ranges_from_the_fermi_level": {"−1.5 to 0 eV": 0.37, "−0.3 to 0 eV": 0.27, "0 to 0.3 eV": 0.57, "0 to 1.5 eV": 0.22}, "shares_at_the_fermi_level_percent": {"Nb 4d": 38, "Ta 5d": 36, "S 3p": 20, "the rest": 6}, "states_at_the_fermi_level_per_eV_per_atom_of_its_element": {"Ta 5d": 0.92, "Nb 4d": 0.97, "S 3p": 0.13}}, "ground_state": {"method": "r²SCAN+rVV10", "program": "our DFT code", "energy_above_hull_meV_per_atom": 7, "magnetic_order": "ferromagnetic", "kind_of_order_is_decided_in_this_method": false}, "notes_on_the_results": {"notes": ["Part of Ta 5d lies far down, among the s bands, which pull its lower mark down to −9.9 eV, and can pull its centre too, which comes out at −3.58 eV, so neither is given as a value.", "Part of Nb 4d lies far down, among the s bands, which pull its lower mark down to −9.3 eV, and can pull its centre too, which comes out at −3.36 eV, so neither is given as a value.", "Within 1.5 eV of the Fermi level the density of states, per eV and atom and averaged over about 0.1 eV, is highest (0.85) at the lower end of that range. Within 1.5 eV of the Fermi level it is lowest (0.019) at the upper end of that range.", "The remaining notes are on the crystal's structure and ground state.", "The crystal lies 7 meV per atom above another structure of this formula, one from our own calculations in space group Pm.", "The magnetic order is undecided, since the lowest states are too close to rank with confidence."]}, "run_times": {"this_property": ["Our DFT code, r²SCAN+rVV10 single point with density of states (6 atoms, 432 k-points, 3,174-point k-mesh for the density of states, spin-polarised): 91 s on 16 vCPUs (Intel Xeon)."]}}